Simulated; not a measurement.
{"formula": "CaCO3", "space_group": "P-1", "property": "electric field gradients and quadrupole couplings", "method": {"name": "r²SCAN", "program": "dft", "known_error": "In our tests on 74 crystals, 83 quadrupole couplings of various elements lay typically 10% from the measured ones, and within 25% four times in five, though small ones can be far off."}, "notes": ["The gradients are for atoms at rest. Vzz is the tensor's principal value of largest size. A coupling is the size of eQVzz/h, for the isotope's tabulated quadrupole moment Q (Stone, IAEA, INDC(NDS)-0833, 2021). A site's number counts its element's sites in the structure's order.", "The remaining notes are on the crystal's structure and ground state.", "The gap in r²SCAN is typically 20 to 30% too narrow, by our tests."], "caution": "Some of these results are doubtful; see the notes after them.", "values": {"sites": {"Ca": {"Vzz_1e21_V_per_m2": -1.48, "asymmetry": 0.94, "isotope": "43Ca", "quadrupole_coupling_size_MHz": 1.46, "highest_NQR_line_MHz": 0.283}, "C": {"Vzz_1e21_V_per_m2": 3.14, "asymmetry": 0.08}, "O1": {"Vzz_1e21_V_per_m2": 11.7, "asymmetry": 0.96, "Vzz_axis": "towards a neighbouring C", "isotope": "17O", "quadrupole_coupling_size_MHz": 7.26, "highest_NQR_line_MHz": 1.93}, "O2": {"Vzz_1e21_V_per_m2": 12.2, "asymmetry": 0.85, "Vzz_axis": "towards a neighbouring C", "isotope": "17O", "quadrupole_coupling_size_MHz": 7.57, "highest_NQR_line_MHz": 2.05}, "O3": {"Vzz_1e21_V_per_m2": -11.9, "asymmetry": 0.99, "isotope": "17O", "quadrupole_coupling_size_MHz": 7.38, "highest_NQR_line_MHz": 1.96}}}, "measured": ["Measured on CaCO3 (Pnma): quadrupole coupling 0.25 MHz (for Ca, give or take 0.05, for ⁴³Ca, by solid-state nuclear magnetic resonance, on powdered pearl and coral)."], "structure": {"cell": {"a": 3.838, "b": 5.016, "c": 6.528, "alpha": 95.61, "beta": 106.39, "gamma": 90.37}, "sites": [["Ca", "2i", 0.1021, 0.3148, 0.2566], ["C", "2i", 0.4937, 0.198, 0.7489], ["O", "2i", 0.2033, 0.7334, 0.1098], ["O", "2i", 0.3176, 0.3827, 0.6415], ["O", "2i", 0.3809, 0.9534, 0.7098]], "relaxed_in": "r²SCAN", "starting_structure": "a calculated one from the Materials Project"}, "ground_state": {"method": "r²SCAN", "program": "dft", "energy_above_hull_meV_per_atom": 7, "magnetic_order": "none"}, "notes_on_the_results": {"notes": ["By Löwdin's projections, O1's p orbital along the axis of Vzz holds 1.44 electrons, and the two across it 1.73 each on average; O2's p orbital along the axis of Vzz holds 1.43 electrons, and the two across it 1.74 each on average; O3's p orbital along the axis of Vzz holds 1.82 electrons, and the two across it 1.53 each on average. These counts move charge from anions to cations, so they compare only between sites with like neighbours, and to about 0.03 electron. In our tests such counts followed large changes of a gradient, but not always those of about 10%.", "Where the asymmetry is near 1, Vzz's sign and axis say little.", "The remaining notes are on the crystal's structure and ground state.", "The crystal lies 7 meV per atom above another structure of this formula, a measured one (COD 9000965) in space group R-3c."]}, "run_times": {"this_property": ["r²SCAN single point with electric field gradients (10 atoms, 320 k-points): 5 s on 16 vCPUs (AMD EPYC).", "r²SCAN single point (10 atoms, 320 k-points): 7 s on 16 vCPUs (AMD EPYC).", "Together these used 3.2 vCPU-minutes."]}}